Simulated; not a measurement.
{"material": "amorphous B₀.₇Hf₀.₃O₁.₆₅ on GaN", "family": "amorphous insulators on GaN and silicon carbide", "design": {"channel": "GaN", "host": "B", "guest": "Hf", "share": 0.3, "nitrogen": 0}, "what": "one periodic stack of amorphous B₀.₇Hf₀.₃O₁.₆₅ and GaN(0001), with two interfaces", "formula": "Ga120Hf14B32H18N120O85", "method": "Quenched from the melt with the learned potential PET-MAD, and partly relaxed in r²SCAN with the channel's inner planes held. The barriers use this stack's line-up, HSE06 edges for the channel, and dielectric-dependent PBE0 edges for the vibrating glass. The channel is two mirrored halves, whose backs are capped with hydrogen and face each other across a gap.", "check_against_measurements": {"summary": "Barriers for holes were compared with 18 photoemission values from three groups, mostly of simple oxides on GaN. A change of insulator within one group's values was 0.63 eV off, against 1.03 eV for predicting no change, but among the metal oxides alone it was hardly better than predicting no change. Barriers for electrons failed the same check (1.6 eV off, no better than no change), and oxynitrides, the interface's own dipole and the other properties are unchecked.", "properties": {"barrier for holes": {"bar": "missed, with an error in a change of 0.63 eV, where 0.5 was allowed and predicting no change gives 1.03", "least_change_taken_as_resolved": "0.65 eV"}}, "failed": {"barrier for electrons": "an error in a change of 1.63 eV, against a bar of 0.50 and 1.60 for predicting no change"}}, "caveats": ["The hybrid's gaps of these glasses can miss those of real films by about 2 eV either way. Silica's is 9.9 eV against a measured 8.9 (Afanas'ev and Stesmans, 2000), and MgO's barriers on GaN are 2.3 eV for holes and 0.1 for electrons, against a measured 1.2 and 2.8 (Supardan and colleagues, 2019)."], "caution": "Some of these results are doubtful; see the notes after them.", "quench_ps": 13.8, "barriers_ev": {"electrons": 2.827, "holes": 2.41}, "r2scan_gap_at_one_k_point_ev": 2.22, "largest_force_left_ev_angstrom": 0.131, "structure_from_learned_potential": {"lattice_angstrom": [[9.567, 5.524, 0.0], [-9.567, 5.524, 0.0], [0.0, 0.0, 48.238]], "sites_fractional": [["Ga", 0.0009, 0.4954, 0.5821], ["Ga", 0.1683, 0.8322, 0.5804], ["Ga", 0.0025, 0.0004, 0.5821], ["Ga", 0.1656, 0.3363, 0.5805], ["Ga", 0.3311, 0.6682, 0.5799], ["Ga", 0.3343, 0.1667, 0.58], ["Ga", 0.4965, 0.499, 0.5803], ["Ga", 0.6597, 0.8305, 0.5822], ["Ga", 0.4971, 0.0014, 0.5801], ["Ga", 0.6656, 0.3318, 0.5831], ["Ga", 0.8329, 0.6625, 0.582], ["Ga", 0.8307, 0.1612, 0.5809], ["N", 0.1624, 0.6632, 0.5676], ["N", 0.3314, 0.0011, 0.5666], ["N", 0.1671, 0.1691, 0.5684], ["N", 0.3309, 0.5003, 0.5672], ["N", 0.4988, 0.8364, 0.5673], ["N", 0.5012, 0.334, 0.568], ["N", 0.6666, 0.6657, 0.569], ["N", 0.8319, 0.9923, 0.5686], ["N", 0.6659, 0.1664, 0.5685], ["N", 0.8336, 0.4952, 0.5689], ["N", 0.9995, 0.832, 0.5692], ["N", 0.9965, 0.3273, 0.5676], ["Ga", 0.1658, 0.6658, 0.5276], ["Ga", 0.3332, 0.0002, 0.5271], ["Ga", 0.1667, 0.167, 0.5279], ["Ga", 0.3329, 0.4999, 0.5273], ["Ga", 0.5003, 0.834, 0.5275], ["Ga", 0.5008, 0.3334, 0.5278], ["Ga", 0.6671, 0.6669, 0.5283], ["Ga", 0.8331, 0.9985, 0.5282], ["Ga", 0.6667, 0.1671, 0.528], ["Ga", 0.8333, 0.4988, 0.5284], ["Ga", 0.9999, 0.8333, 0.5283], ["Ga", 0.9994, 0.3326, 0.5276], ["N", 0.0, 0.5, 0.5145], ["N", 0.1667, 0.8333, 0.5145], ["N", 0.0, 0.0, 0.5145], ["N", 0.1667, 0.3333, 0.5145], ["N", 0.3333, 0.6667, 0.5145], ["N", 0.3333, 0.1667, 0.5145], ["N", 0.5, 0.5, 0.5145], ["N", 0.6667, 0.8333, 0.5145], ["N", 0.5, 0.0, 0.5145], ["N", 0.6667, 0.3333, 0.5145], ["N", 0.8333, 0.6667, 0.5145], ["N", 0.8333, 0.1667, 0.5145], ["Ga", 0.0, 0.5, 0.474], ["Ga", 0.1667, 0.8333, 0.474], ["Ga", 0.0, 0.0, 0.474], ["Ga", 0.1667, 0.3333, 0.474], ["Ga", 0.3333, 0.6667, 0.474], ["Ga", 0.3333, 0.1667, 0.474], ["Ga", 0.5, 0.5, 0.474], ["Ga", 0.6667, 0.8333, 0.474], ["Ga", 0.5, 0.0, 0.474], ["Ga", 0.6667, 0.3333, 0.474], ["Ga", 0.8333, 0.6667, 0.474], ["Ga", 0.8333, 0.1667, 0.474], ["N", 0.1667, 0.6667, 0.4607], ["N", 0.3333, 1.0, 0.4607], ["N", 0.1667, 0.1667, 0.4607], ["N", 0.3333, 0.5, 0.4607], ["N", 0.5, 0.8333, 0.4607], ["N", 0.5, 0.3333, 0.4607], ["N", 0.6667, 0.6667, 0.4607], ["N", 0.8333, 1.0, 0.4607], ["N", 0.6667, 0.1667, 0.4607], ["N", 0.8333, 0.5, 0.4607], ["N", 0.0, 0.8333, 0.4607], ["N", 1.0, 0.3333, 0.4607], ["Ga", 0.1667, 0.6667, 0.4201], ["Ga", 0.3333, 1.0, 0.4201], ["Ga", 0.1667, 0.1667, 0.4201], ["Ga", 0.3333, 0.5, 0.4201], ["Ga", 0.5, 0.8333, 0.4201], ["Ga", 0.5, 0.3333, 0.4201], ["Ga", 0.6667, 0.6667, 0.4201], ["Ga", 0.8333, 1.0, 0.4201], ["Ga", 0.6667, 0.1667, 0.4201], ["Ga", 0.8333, 0.5, 0.4201], ["Ga", 0.0, 0.8333, 0.4201], ["Ga", 1.0, 0.3333, 0.4201], ["N", 0.0, 0.5, 0.4069], ["N", 0.1667, 0.8333, 0.4069], ["N", 0.0, 0.0, 0.4069], ["N", 0.1667, 0.3333, 0.4069], ["N", 0.3333, 0.6667, 0.4069], ["N", 0.3333, 0.1667, 0.4069], ["N", 0.5, 0.5, 0.4069], ["N", 0.6667, 0.8333, 0.4069], ["N", 0.5, 0.0, 0.4069], ["N", 0.6667, 0.3333, 0.4069], ["N", 0.8333, 0.6667, 0.4069], ["N", 0.8333, 0.1667, 0.4069], ["Ga", 0.0, 0.5, 0.3663], ["Ga", 0.1667, 0.8333, 0.3663], ["Ga", 0.0, 0.0, 0.3663], ["Ga", 0.1667, 0.3333, 0.3663], ["Ga", 0.3333, 0.6667, 0.3663], ["Ga", 0.3333, 0.1667, 0.3663], ["Ga", 0.5, 0.5, 0.3663], ["Ga", 0.6667, 0.8333, 0.3663], ["Ga", 0.5, 0.0, 0.3663], ["Ga", 0.6667, 0.3333, 0.3663], ["Ga", 0.8333, 0.6667, 0.3663], ["Ga", 0.8333, 0.1667, 0.3663], ["N", 0.1667, 0.6667, 0.353], ["N", 0.3333, 1.0, 0.353], ["N", 0.1667, 0.1667, 0.353], ["N", 0.3333, 0.5, 0.353], ["N", 0.5, 0.8333, 0.353], ["N", 0.5, 0.3333, 0.353], ["N", 0.6667, 0.6667, 0.353], ["N", 0.8333, 1.0, 0.353], ["N", 0.6667, 0.1667, 0.353], ["N", 0.8333, 0.5, 0.353], ["N", 0.0, 0.8333, 0.353], ["N", 1.0, 0.3333, 0.353], ["H", 0.3333, 1.0, 0.3319], ["H", 0.1667, 0.1667, 0.3319], ["H", 0.3333, 0.5, 0.3319], ["H", 0.5, 0.8333, 0.3319], ["H", 0.6667, 0.6667, 0.3319], ["H", 0.6667, 0.1667, 0.3319], ["H", 0.8333, 0.5, 0.3319], ["H", 0.0, 0.8333, 0.3319], ["H", 1.0, 0.3333, 0.3319], ["Ga", 0.0016, 0.5003, 0.0005], ["Ga", 0.1695, 0.8323, 0.9997], ["Ga", 0.0008, 0.0014, 0.0002], ["Ga", 0.1719, 0.3307, 0.0012], ["Ga", 0.335, 0.6676, 0.0002], ["Ga", 0.3356, 0.1606, 0.0013], ["Ga", 0.4979, 0.497, 0.0014], ["Ga", 0.6622, 0.8321, 0.9997], ["Ga", 0.4997, 0.0017, 0.0008], ["Ga", 0.6723, 0.3296, 0.9999], ["Ga", 0.8322, 0.6613, 0.9996], ["Ga", 0.8299, 0.159, 0.9991], ["N", 0.1659, 0.6659, 0.0142], ["N", 0.3294, 0.9946, 0.0146], ["N", 0.1697, 0.1658, 0.015], ["N", 0.3325, 0.5003, 0.0139], ["N", 0.4969, 0.8339, 0.014], ["N", 0.5031, 0.3301, 0.0125], ["N", 0.6668, 0.665, 0.0125], ["N", 0.8323, 0.9942, 0.0133], ["N", 0.6686, 0.1643, 0.0148], ["N", 0.8359, 0.4991, 0.0139], ["N", 0.0, 0.8313, 0.0111], ["N", 0.0016, 0.3304, 0.011], ["Ga", 0.1668, 0.667, 0.054], ["Ga", 0.3328, 0.9989, 0.0544], ["Ga", 0.1671, 0.1664, 0.0545], ["Ga", 0.333, 0.5004, 0.0542], ["Ga", 0.4994, 0.8337, 0.0539], ["Ga", 0.5008, 0.3325, 0.0535], ["Ga", 0.6672, 0.6671, 0.0534], ["Ga", 0.833, 0.9992, 0.0536], ["Ga", 0.6669, 0.1664, 0.0541], ["Ga", 0.8336, 0.4998, 0.0539], ["Ga", 0.0004, 0.8332, 0.053], ["Ga", 0.9998, 0.3326, 0.0531], ["N", 0.0, 0.5, 0.0671], ["N", 0.1667, 0.8333, 0.0671], ["N", 0.0, 0.0, 0.0671], ["N", 0.1667, 0.3333, 0.0671], ["N", 0.3333, 0.6667, 0.0671], ["N", 0.3333, 0.1667, 0.0671], ["N", 0.5, 0.5, 0.0671], ["N", 0.6667, 0.8333, 0.0671], ["N", 0.5, 0.0, 0.0671], ["N", 0.6667, 0.3333, 0.0671], ["N", 0.8333, 0.6667, 0.0671], ["N", 0.8333, 0.1667, 0.0671], ["Ga", 0.0, 0.5, 0.1077], ["Ga", 0.1667, 0.8333, 0.1077], ["Ga", 0.0, 0.0, 0.1077], ["Ga", 0.1667, 0.3333, 0.1077], ["Ga", 0.3333, 0.6667, 0.1077], ["Ga", 0.3333, 0.1667, 0.1077], ["Ga", 0.5, 0.5, 0.1077], ["Ga", 0.6667, 0.8333, 0.1077], ["Ga", 0.5, 0.0, 0.1077], ["Ga", 0.6667, 0.3333, 0.1077], ["Ga", 0.8333, 0.6667, 0.1077], ["Ga", 0.8333, 0.1667, 0.1077], ["N", 0.1667, 0.6667, 0.121], ["N", 0.3333, 1.0, 0.121], ["N", 0.1667, 0.1667, 0.121], ["N", 0.3333, 0.5, 0.121], ["N", 0.5, 0.8333, 0.121], ["N", 0.5, 0.3333, 0.121], ["N", 0.6667, 0.6667, 0.121], ["N", 0.8333, 1.0, 0.121], ["N", 0.6667, 0.1667, 0.121], ["N", 0.8333, 0.5, 0.121], ["N", 0.0, 0.8333, 0.121], ["N", 1.0, 0.3333, 0.121], ["Ga", 0.1667, 0.6667, 0.1615], ["Ga", 0.3333, 1.0, 0.1615], ["Ga", 0.1667, 0.1667, 0.1615], ["Ga", 0.3333, 0.5, 0.1615], ["Ga", 0.5, 0.8333, 0.1615], ["Ga", 0.5, 0.3333, 0.1615], ["Ga", 0.6667, 0.6667, 0.1615], ["Ga", 0.8333, 1.0, 0.1615], ["Ga", 0.6667, 0.1667, 0.1615], ["Ga", 0.8333, 0.5, 0.1615], ["Ga", 0.0, 0.8333, 0.1615], ["Ga", 1.0, 0.3333, 0.1615], ["N", 0.0, 0.5, 0.1748], ["N", 0.1667, 0.8333, 0.1748], ["N", 0.0, 0.0, 0.1748], ["N", 0.1667, 0.3333, 0.1748], ["N", 0.3333, 0.6667, 0.1748], ["N", 0.3333, 0.1667, 0.1748], ["N", 0.5, 0.5, 0.1748], ["N", 0.6667, 0.8333, 0.1748], ["N", 0.5, 0.0, 0.1748], ["N", 0.6667, 0.3333, 0.1748], ["N", 0.8333, 0.6667, 0.1748], ["N", 0.8333, 0.1667, 0.1748], ["Ga", 0.0, 0.5, 0.2154], ["Ga", 0.1667, 0.8333, 0.2154], ["Ga", 0.0, 0.0, 0.2154], ["Ga", 0.1667, 0.3333, 0.2154], ["Ga", 0.3333, 0.6667, 0.2154], ["Ga", 0.3333, 0.1667, 0.2154], ["Ga", 0.5, 0.5, 0.2154], ["Ga", 0.6667, 0.8333, 0.2154], ["Ga", 0.5, 0.0, 0.2154], ["Ga", 0.6667, 0.3333, 0.2154], ["Ga", 0.8333, 0.6667, 0.2154], ["Ga", 0.8333, 0.1667, 0.2154], ["N", 0.1667, 0.6667, 0.2286], ["N", 0.3333, 1.0, 0.2286], ["N", 0.1667, 0.1667, 0.2286], ["N", 0.3333, 0.5, 0.2286], ["N", 0.5, 0.8333, 0.2286], ["N", 0.5, 0.3333, 0.2286], ["N", 0.6667, 0.6667, 0.2286], ["N", 0.8333, 1.0, 0.2286], ["N", 0.6667, 0.1667, 0.2286], ["N", 0.8333, 0.5, 0.2286], ["N", 0.0, 0.8333, 0.2286], ["N", 1.0, 0.3333, 0.2286], ["H", 0.3333, 1.0, 0.2498], ["H", 0.1667, 0.1667, 0.2498], ["H", 0.3333, 0.5, 0.2498], ["H", 0.5, 0.8333, 0.2498], ["H", 0.6667, 0.6667, 0.2498], ["H", 0.6667, 0.1667, 0.2498], ["H", 0.8333, 0.5, 0.2498], ["H", 0.0, 0.8333, 0.2498], ["H", 1.0, 0.3333, 0.2498], ["O", 0.2179, 0.9082, 0.699], ["B", 0.0625, 0.4367, 0.7666], ["Hf", 0.6745, 0.8093, 0.6616], ["O", 0.1493, 0.0218, 0.7774], ["O", 0.8118, 0.8984, 0.845], ["O", 0.9752, 0.8125, 0.7565], ["O", 0.6515, 0.8142, 0.7032], ["Hf", 0.1908, 0.0168, 0.8734], ["O", 0.853, 0.6374, 0.6186], ["O", 0.6223, 0.8526, 0.7887], ["O", 0.9152, 0.3813, 0.7703], ["O", 0.5024, 0.1906, 0.9207], ["O", 0.5184, 0.9559, 0.9219], ["O", 0.2898, 0.0255, 0.831], ["O", 0.4548, 0.3591, 0.6573], ["O", 0.0402, 0.1051, 0.6637], ["Hf", 0.0978, 0.3057, 0.8183], ["B", 0.1738, 0.1503, 0.9601], ["O", 0.7196, 0.7303, 0.94], ["B", 0.1709, 0.7678, 0.6952], ["O", 0.1553, 0.3414, 0.6207], ["B", 0.8545, 0.3441, 0.7983], ["B", 0.6008, 0.8872, 0.7145], ["O", 0.0274, 0.4688, 0.6185], ["O", 0.5543, 0.7604, 0.9167], ["O", 0.0616, 0.8121, 0.8722], ["O", 0.465, 0.0096, 0.6183], ["B", 0.1123, 0.9044, 0.7626], ["O", 0.911, 0.3332, 0.6998], ["B", 0.3548, 0.398, 0.9494], ["O", 0.8096, 0.1078, 0.6167], ["O", 0.0514, 0.0382, 0.6199], ["O", 0.4658, 0.6831, 0.6579], ["O", 0.508, 0.0888, 0.7322], ["B", 0.7224, 0.5188, 0.8576], ["B", 0.9377, 0.6207, 0.683], ["O", 0.2159, 0.8749, 0.7551], ["O", 0.4472, 0.2215, 0.7605], ["B", 0.9559, 0.6911, 0.8814], ["O", 0.4137, 0.9866, 0.7964], ["O", 0.7149, 0.0017, 0.6594], ["O", 0.0948, 0.521, 0.7428], ["B", 0.7285, 0.6152, 0.9418], ["O", 0.0352, 0.5547, 0.9612], ["O", 0.5889, 0.4584, 0.8685], ["O", 0.4859, 0.0587, 0.966], ["B", 0.0815, 0.4039, 0.6326], ["O", 0.4465, 0.8107, 0.8817], ["O", 0.0472, 0.0575, 0.8594], ["B", 0.537, 0.0685, 0.7037], ["O", 0.4519, 0.4713, 0.6172], ["O", 0.2725, 0.2786, 0.8085], ["O", 0.596, 0.817, 0.9646], ["O", 0.7925, 0.121, 0.963], ["B", 0.521, 0.4752, 0.6404], ["O", 0.2827, 0.1224, 0.9633], ["B", 0.7807, 0.1171, 0.6434], ["O", 0.2837, 0.1196, 0.673], ["O", 0.6673, 0.3321, 0.7365], ["B", 0.784, 0.5979, 0.6422], ["O", 0.3314, 0.1635, 0.6189], ["Hf", 0.4039, 0.9061, 0.7589], ["Hf", 0.8612, 0.4809, 0.9334], ["B", 0.6204, 0.7696, 0.941], ["O", 0.4673, 0.4858, 0.9642], ["O", 0.1427, 0.4063, 0.7809], ["O", 0.5599, 0.1626, 0.6846], ["B", 0.9778, 0.9963, 0.6453], ["O", 0.2083, 0.8435, 0.6173], ["O", 0.7163, 0.3071, 0.7987], ["B", 0.8583, 0.8064, 0.7681], ["O", 0.2223, 0.702, 0.711], ["O", 0.8024, 0.7337, 0.7918], ["O", 0.3412, 0.9521, 0.8857], ["O", 0.8014, 0.3046, 0.9148], ["B", 0.1752, 0.6688, 0.9597], ["O", 0.3405, 0.9577, 0.6572], ["B", 0.5419, 0.2247, 0.7432], ["Hf", 0.685, 0.7663, 0.8178], ["Hf", 0.4896, 0.3424, 0.9027], ["O", 0.5976, 0.786, 0.6189], ["O", 0.231, 0.4056, 0.8477], ["O", 0.6529, 0.5909, 0.6469], ["Hf", 0.4953, 0.1936, 0.6467], ["O", 0.2799, 0.6414, 0.9633], ["O", 0.9578, 0.1051, 0.8196], ["B", 0.2688, 0.9928, 0.6764], ["O", 0.0387, 0.0601, 0.9637], ["B", 0.6554, 0.3551, 0.8175], ["O", 0.638, 0.3122, 0.6209], ["O", 0.8203, 0.2448, 0.6557], ["B", 0.9386, 0.0185, 0.8416], ["O", 0.7241, 0.333, 0.9637], ["O", 0.9374, 0.3501, 0.8185], ["O", 0.6069, 0.9131, 0.7437], ["B", 0.2192, 0.6437, 0.7358], ["O", 0.8192, 0.615, 0.9618], ["O", 0.0659, 0.3865, 0.6613], ["Hf", 0.3426, 0.9996, 0.9314], ["O", 0.7933, 0.87, 0.7546], ["O", 0.2039, 0.0361, 0.914], ["B", 0.6784, 0.8756, 0.763], ["B", 0.3302, 0.9254, 0.6289], ["O", 0.4009, 0.8907, 0.8413], ["O", 0.7463, 0.4606, 0.8346], ["B", 0.9326, 0.3207, 0.6721], ["B", 0.3658, 0.9635, 0.8241], ["O", 0.5148, 0.3031, 0.8179], ["Hf", 0.332, 0.1507, 0.7945], ["O", 0.8264, 0.6361, 0.8684], ["O", 0.3404, 0.6715, 0.6172], ["O", 0.1985, 0.807, 0.96], ["Hf", 0.6684, 0.1528, 0.9402], ["O", 0.2207, 0.3012, 0.9623], ["O", 0.3524, 0.2404, 0.8717], ["O", 0.8723, 0.8674, 0.6504], ["O", 0.8288, 0.5603, 0.6655], ["O", 0.528, 0.941, 0.7008], ["B", 0.4593, 0.7072, 0.6306], ["B", 0.506, 0.8436, 0.9074], ["Hf", 0.8671, 0.4238, 0.7283], ["O", 0.3604, 0.3852, 0.9219], ["O", 0.5306, 0.5908, 0.8295], ["O", 0.9113, 0.5967, 0.711], ["O", 0.326, 0.7026, 0.7539], ["O", 0.964, 0.621, 0.9042], ["Hf", 0.4028, 0.3945, 0.8411], ["B", 0.3928, 0.886, 0.8701], ["O", 0.0733, 0.7008, 0.6749], ["Hf", 0.2209, 0.2184, 0.6437], ["O", 0.6808, 0.5024, 0.924]]}, "structure_after_r2scan": {"lattice_angstrom": [[9.567, 5.524, 0.0], [-9.567, 5.524, 0.0], [0.0, 0.0, 48.238]], "sites_fractional": [["Ga", 0.0004, 0.4963, 0.5822], ["Ga", 0.1674, 0.8326, 0.5807], ["Ga", 0.0021, 0.0013, 0.5824], ["Ga", 0.1645, 0.3375, 0.5801], ["Ga", 0.3297, 0.668, 0.5797], ["Ga", 0.3323, 0.1676, 0.5801], ["Ga", 0.4961, 0.4995, 0.5799], ["Ga", 0.6559, 0.8275, 0.5817], ["Ga", 0.4948, 0.0016, 0.5805], ["Ga", 0.6649, 0.3328, 0.5833], ["Ga", 0.8318, 0.6629, 0.5818], ["Ga", 0.8309, 0.1641, 0.5821], ["N", 0.1617, 0.6644, 0.5676], ["N", 0.3301, 0.002, 0.5667], ["N", 0.1654, 0.1696, 0.5683], ["N", 0.3306, 0.5009, 0.567], ["N", 0.4971, 0.8372, 0.5673], ["N", 0.5003, 0.3339, 0.568], ["N", 0.6661, 0.6658, 0.5685], ["N", 0.8297, 0.9943, 0.5702], ["N", 0.6652, 0.1664, 0.5691], ["N", 0.8329, 0.4959, 0.5691], ["N", 0.9987, 0.8331, 0.5694], ["N", 0.9957, 0.3286, 0.5675], ["Ga", 0.1655, 0.666, 0.5277], ["Ga", 0.3331, 0.0002, 0.5272], ["Ga", 0.1666, 0.1672, 0.5278], ["Ga", 0.3328, 0.5, 0.5272], ["Ga", 0.4998, 0.8342, 0.5274], ["Ga", 0.5007, 0.3333, 0.5278], ["Ga", 0.6671, 0.6668, 0.528], ["Ga", 0.8329, 0.9992, 0.5287], ["Ga", 0.6667, 0.1672, 0.5284], ["Ga", 0.8333, 0.4988, 0.5285], ["Ga", 0.9999, 0.8333, 0.5284], ["Ga", 0.9993, 0.333, 0.5276], ["N", 0.0, 0.5, 0.5145], ["N", 0.1667, 0.8333, 0.5145], ["N", 0.0, 0.0, 0.5145], ["N", 0.1667, 0.3333, 0.5145], ["N", 0.3333, 0.6667, 0.5145], ["N", 0.3333, 0.1667, 0.5145], ["N", 0.5, 0.5, 0.5145], ["N", 0.6667, 0.8333, 0.5145], ["N", 0.5, 0.0, 0.5145], ["N", 0.6667, 0.3333, 0.5145], ["N", 0.8333, 0.6667, 0.5145], ["N", 0.8333, 0.1667, 0.5145], ["Ga", 0.0, 0.5, 0.474], ["Ga", 0.1667, 0.8333, 0.474], ["Ga", 0.0, 0.0, 0.474], ["Ga", 0.1667, 0.3333, 0.474], ["Ga", 0.3333, 0.6667, 0.474], ["Ga", 0.3333, 0.1667, 0.474], ["Ga", 0.5, 0.5, 0.474], ["Ga", 0.6667, 0.8333, 0.474], ["Ga", 0.5, 0.0, 0.474], ["Ga", 0.6667, 0.3333, 0.474], ["Ga", 0.8333, 0.6667, 0.474], ["Ga", 0.8333, 0.1667, 0.474], ["N", 0.1667, 0.6667, 0.4607], ["N", 0.3333, 1.0, 0.4607], ["N", 0.1667, 0.1667, 0.4607], ["N", 0.3333, 0.5, 0.4607], ["N", 0.5, 0.8333, 0.4607], ["N", 0.5, 0.3333, 0.4607], ["N", 0.6667, 0.6667, 0.4607], ["N", 0.8333, 1.0, 0.4607], ["N", 0.6667, 0.1667, 0.4607], ["N", 0.8333, 0.5, 0.4607], ["N", 0.0, 0.8333, 0.4607], ["N", 1.0, 0.3333, 0.4607], ["Ga", 0.1667, 0.6667, 0.4201], ["Ga", 0.3333, 1.0, 0.4201], ["Ga", 0.1667, 0.1667, 0.4201], ["Ga", 0.3333, 0.5, 0.4201], ["Ga", 0.5, 0.8333, 0.4201], ["Ga", 0.5, 0.3333, 0.4201], ["Ga", 0.6667, 0.6667, 0.4201], ["Ga", 0.8333, 1.0, 0.4201], ["Ga", 0.6667, 0.1667, 0.4201], ["Ga", 0.8333, 0.5, 0.4201], ["Ga", 0.0, 0.8333, 0.4201], ["Ga", 1.0, 0.3333, 0.4201], ["N", 0.0, 0.5, 0.4069], ["N", 0.1667, 0.8333, 0.4069], ["N", 0.0, 0.0, 0.4069], ["N", 0.1667, 0.3333, 0.4069], ["N", 0.3333, 0.6667, 0.4069], ["N", 0.3333, 0.1667, 0.4069], ["N", 0.5, 0.5, 0.4069], ["N", 0.6667, 0.8333, 0.4069], ["N", 0.5, 0.0, 0.4069], ["N", 0.6667, 0.3333, 0.4069], ["N", 0.8333, 0.6667, 0.4069], ["N", 0.8333, 0.1667, 0.4069], ["Ga", 0.0, 0.5, 0.3663], ["Ga", 0.1667, 0.8333, 0.3663], ["Ga", 0.0, 0.0, 0.3663], ["Ga", 0.1667, 0.3333, 0.3663], ["Ga", 0.3333, 0.6667, 0.3663], ["Ga", 0.3333, 0.1667, 0.3663], ["Ga", 0.5, 0.5, 0.3663], ["Ga", 0.6667, 0.8333, 0.3663], ["Ga", 0.5, 0.0, 0.3663], ["Ga", 0.6667, 0.3333, 0.3663], ["Ga", 0.8333, 0.6667, 0.3663], ["Ga", 0.8333, 0.1667, 0.3663], ["N", 0.1667, 0.6667, 0.353], ["N", 0.3333, 1.0, 0.353], ["N", 0.1667, 0.1667, 0.353], ["N", 0.3333, 0.5, 0.353], ["N", 0.5, 0.8333, 0.353], ["N", 0.5, 0.3333, 0.353], ["N", 0.6667, 0.6667, 0.353], ["N", 0.8333, 1.0, 0.353], ["N", 0.6667, 0.1667, 0.353], ["N", 0.8333, 0.5, 0.353], ["N", 0.0, 0.8333, 0.353], ["N", 1.0, 0.3333, 0.353], ["H", 0.3333, 1.0, 0.3319], ["H", 0.1667, 0.1667, 0.3319], ["H", 0.3333, 0.5, 0.3319], ["H", 0.5, 0.8333, 0.3319], ["H", 0.6667, 0.6667, 0.3319], ["H", 0.6667, 0.1667, 0.3319], ["H", 0.8333, 0.5, 0.3319], ["H", 0.0, 0.8333, 0.3319], ["H", 1.0, 0.3333, 0.3319], ["Ga", 0.0041, 0.5038, 0.0005], ["Ga", 0.1722, 0.8359, 0.9998], ["Ga", 0.0035, 0.0047, 0.0], ["Ga", 0.1735, 0.3331, 0.0014], ["Ga", 0.3367, 0.6696, 0.0004], ["Ga", 0.3382, 0.1641, 0.002], ["Ga", 0.4997, 0.4995, 0.0016], ["Ga", 0.6637, 0.8355, 0.9994], ["Ga", 0.5027, 0.0049, 0.0004], ["Ga", 0.6754, 0.3334, 0.9999], ["Ga", 0.8354, 0.6656, 0.0002], ["Ga", 0.8331, 0.1627, 0.9989], ["N", 0.1683, 0.6691, 0.0142], ["N", 0.3328, 0.9977, 0.0145], ["N", 0.1716, 0.1685, 0.0151], ["N", 0.334, 0.5025, 0.0141], ["N", 0.4986, 0.8363, 0.0139], ["N", 0.506, 0.3336, 0.0127], ["N", 0.6686, 0.6685, 0.0124], ["N", 0.8347, 0.9974, 0.013], ["N", 0.6716, 0.1675, 0.0144], ["N", 0.8388, 0.5026, 0.014], ["N", 0.0033, 0.8352, 0.0115], ["N", 0.0041, 0.3341, 0.0112], ["Ga", 0.167, 0.6673, 0.0541], ["Ga", 0.3332, 0.9991, 0.0544], ["Ga", 0.1671, 0.1667, 0.0546], ["Ga", 0.333, 0.5007, 0.0543], ["Ga", 0.4996, 0.8341, 0.0539], ["Ga", 0.5013, 0.3331, 0.0537], ["Ga", 0.6673, 0.6677, 0.0534], ["Ga", 0.8332, 0.9997, 0.0534], ["Ga", 0.6672, 0.1666, 0.054], ["Ga", 0.8339, 0.5001, 0.054], ["Ga", 0.0009, 0.8339, 0.0532], ["Ga", 1.0, 0.3331, 0.0532], ["N", 0.0, 0.5, 0.0671], ["N", 0.1667, 0.8333, 0.0671], ["N", 0.0, 0.0, 0.0671], ["N", 0.1667, 0.3333, 0.0671], ["N", 0.3333, 0.6667, 0.0671], ["N", 0.3333, 0.1667, 0.0671], ["N", 0.5, 0.5, 0.0671], ["N", 0.6667, 0.8333, 0.0671], ["N", 0.5, 0.0, 0.0671], ["N", 0.6667, 0.3333, 0.0671], ["N", 0.8333, 0.6667, 0.0671], ["N", 0.8333, 0.1667, 0.0671], ["Ga", 0.0, 0.5, 0.1077], ["Ga", 0.1667, 0.8333, 0.1077], ["Ga", 0.0, 0.0, 0.1077], ["Ga", 0.1667, 0.3333, 0.1077], ["Ga", 0.3333, 0.6667, 0.1077], ["Ga", 0.3333, 0.1667, 0.1077], ["Ga", 0.5, 0.5, 0.1077], ["Ga", 0.6667, 0.8333, 0.1077], ["Ga", 0.5, 0.0, 0.1077], ["Ga", 0.6667, 0.3333, 0.1077], ["Ga", 0.8333, 0.6667, 0.1077], ["Ga", 0.8333, 0.1667, 0.1077], ["N", 0.1667, 0.6667, 0.121], ["N", 0.3333, 1.0, 0.121], ["N", 0.1667, 0.1667, 0.121], ["N", 0.3333, 0.5, 0.121], ["N", 0.5, 0.8333, 0.121], ["N", 0.5, 0.3333, 0.121], ["N", 0.6667, 0.6667, 0.121], ["N", 0.8333, 1.0, 0.121], ["N", 0.6667, 0.1667, 0.121], ["N", 0.8333, 0.5, 0.121], ["N", 0.0, 0.8333, 0.121], ["N", 1.0, 0.3333, 0.121], ["Ga", 0.1667, 0.6667, 0.1615], ["Ga", 0.3333, 1.0, 0.1615], ["Ga", 0.1667, 0.1667, 0.1615], ["Ga", 0.3333, 0.5, 0.1615], ["Ga", 0.5, 0.8333, 0.1615], ["Ga", 0.5, 0.3333, 0.1615], ["Ga", 0.6667, 0.6667, 0.1615], ["Ga", 0.8333, 1.0, 0.1615], ["Ga", 0.6667, 0.1667, 0.1615], ["Ga", 0.8333, 0.5, 0.1615], ["Ga", 0.0, 0.8333, 0.1615], ["Ga", 1.0, 0.3333, 0.1615], ["N", 0.0, 0.5, 0.1748], ["N", 0.1667, 0.8333, 0.1748], ["N", 0.0, 0.0, 0.1748], ["N", 0.1667, 0.3333, 0.1748], ["N", 0.3333, 0.6667, 0.1748], ["N", 0.3333, 0.1667, 0.1748], ["N", 0.5, 0.5, 0.1748], ["N", 0.6667, 0.8333, 0.1748], ["N", 0.5, 0.0, 0.1748], ["N", 0.6667, 0.3333, 0.1748], ["N", 0.8333, 0.6667, 0.1748], ["N", 0.8333, 0.1667, 0.1748], ["Ga", 0.0, 0.5, 0.2154], ["Ga", 0.1667, 0.8333, 0.2154], ["Ga", 0.0, 0.0, 0.2154], ["Ga", 0.1667, 0.3333, 0.2154], ["Ga", 0.3333, 0.6667, 0.2154], ["Ga", 0.3333, 0.1667, 0.2154], ["Ga", 0.5, 0.5, 0.2154], ["Ga", 0.6667, 0.8333, 0.2154], ["Ga", 0.5, 0.0, 0.2154], ["Ga", 0.6667, 0.3333, 0.2154], ["Ga", 0.8333, 0.6667, 0.2154], ["Ga", 0.8333, 0.1667, 0.2154], ["N", 0.1667, 0.6667, 0.2286], ["N", 0.3333, 1.0, 0.2286], ["N", 0.1667, 0.1667, 0.2286], ["N", 0.3333, 0.5, 0.2286], ["N", 0.5, 0.8333, 0.2286], ["N", 0.5, 0.3333, 0.2286], ["N", 0.6667, 0.6667, 0.2286], ["N", 0.8333, 1.0, 0.2286], ["N", 0.6667, 0.1667, 0.2286], ["N", 0.8333, 0.5, 0.2286], ["N", 0.0, 0.8333, 0.2286], ["N", 1.0, 0.3333, 0.2286], ["H", 0.3333, 1.0, 0.2498], ["H", 0.1667, 0.1667, 0.2498], ["H", 0.3333, 0.5, 0.2498], ["H", 0.5, 0.8333, 0.2498], ["H", 0.6667, 0.6667, 0.2498], ["H", 0.6667, 0.1667, 0.2498], ["H", 0.8333, 0.5, 0.2498], ["H", 0.0, 0.8333, 0.2498], ["H", 1.0, 0.3333, 0.2498], ["O", 0.2256, 0.9232, 0.7005], ["B", 0.0875, 0.482, 0.7717], ["Hf", 0.6718, 0.8169, 0.6607], ["O", 0.1825, 0.0545, 0.7794], ["O", 0.824, 0.9406, 0.8455], ["O", 0.0017, 0.8531, 0.7577], ["O", 0.6618, 0.8382, 0.7026], ["Hf", 0.2032, 0.0457, 0.8748], ["O", 0.8437, 0.639, 0.6187], ["O", 0.6398, 0.8839, 0.788], ["O", 0.9404, 0.4219, 0.7754], ["O", 0.5128, 0.2071, 0.9213], ["O", 0.5337, 0.9758, 0.9209], ["O", 0.306, 0.0528, 0.8335], ["O", 0.4493, 0.3664, 0.6572], ["O", 0.0328, 0.1104, 0.6636], ["Hf", 0.1227, 0.3466, 0.8221], ["B", 0.1794, 0.1542, 0.96], ["O", 0.7269, 0.7438, 0.943], ["B", 0.1768, 0.7832, 0.6961], ["O", 0.158, 0.3487, 0.6199], ["B", 0.8811, 0.3857, 0.8033], ["B", 0.6162, 0.9153, 0.7141], ["O", 0.0301, 0.4779, 0.6189], ["O", 0.5774, 0.785, 0.9157], ["O", 0.0707, 0.8408, 0.8742], ["O", 0.461, 0.0142, 0.6184], ["B", 0.1399, 0.9368, 0.7643], ["O", 0.9504, 0.3739, 0.7031], ["B", 0.3544, 0.4046, 0.9498], ["O", 0.849, 0.1779, 0.6195], ["O", 0.0487, 0.0433, 0.6201], ["O", 0.4633, 0.687, 0.6578], ["O", 0.5196, 0.1108, 0.7334], ["B", 0.7327, 0.5577, 0.8617], ["B", 0.9419, 0.6383, 0.6839], ["O", 0.2383, 0.8997, 0.7567], ["O", 0.4791, 0.2491, 0.7646], ["B", 0.9644, 0.7224, 0.8842], ["O", 0.4283, 0.0098, 0.7995], ["O", 0.7057, 0.0024, 0.6523], ["O", 0.1153, 0.5607, 0.7473], ["B", 0.7379, 0.6297, 0.9431], ["O", 0.0423, 0.5619, 0.9613], ["O", 0.598, 0.4917, 0.8719], ["O", 0.4959, 0.0677, 0.9657], ["B", 0.0816, 0.4084, 0.6322], ["O", 0.4403, 0.8151, 0.8835], ["O", 0.0608, 0.0889, 0.861], ["B", 0.5443, 0.0919, 0.7045], ["O", 0.458, 0.482, 0.6168], ["O", 0.2939, 0.3136, 0.811], ["O", 0.6041, 0.8377, 0.9642], ["O", 0.8085, 0.139, 0.9621], ["B", 0.5201, 0.4836, 0.6407], ["O", 0.2918, 0.1314, 0.964], ["B", 0.7939, 0.1361, 0.6449], ["O", 0.2764, 0.1269, 0.6733], ["O", 0.6941, 0.3479, 0.7387], ["B", 0.7826, 0.6072, 0.6431], ["O", 0.3273, 0.1702, 0.6189], ["Hf", 0.4276, 0.936, 0.7616], ["Hf", 0.8704, 0.4957, 0.9335], ["B", 0.6329, 0.7897, 0.9412], ["O", 0.4682, 0.4911, 0.9644], ["O", 0.1734, 0.4595, 0.7861], ["O", 0.5546, 0.1814, 0.6854], ["B", 0.9742, 0.0005, 0.6453], ["O", 0.2053, 0.8484, 0.6177], ["O", 0.7426, 0.3473, 0.8038], ["B", 0.8856, 0.8484, 0.7691], ["O", 0.2279, 0.7138, 0.7109], ["O", 0.8317, 0.7816, 0.7935], ["O", 0.3429, 0.9644, 0.8875], ["O", 0.8103, 0.3217, 0.9143], ["B", 0.1821, 0.6776, 0.9598], ["O", 0.3369, 0.9675, 0.6575], ["B", 0.5661, 0.2471, 0.7458], ["Hf", 0.7043, 0.8032, 0.8184], ["Hf", 0.4978, 0.3606, 0.9047], ["O", 0.5928, 0.7823, 0.6181], ["O", 0.2569, 0.4456, 0.8512], ["O", 0.6506, 0.5971, 0.6487], ["Hf", 0.4905, 0.2016, 0.6465], ["O", 0.2877, 0.6514, 0.9631], ["O", 0.9808, 0.1461, 0.8209], ["B", 0.2683, 0.0037, 0.6772], ["O", 0.0457, 0.0598, 0.9635], ["B", 0.6784, 0.3931, 0.8221], ["O", 0.6361, 0.3162, 0.6212], ["O", 0.8263, 0.2326, 0.6663], ["B", 0.9549, 0.0569, 0.8428], ["O", 0.7306, 0.3451, 0.9636], ["O", 0.9638, 0.3922, 0.8235], ["O", 0.6293, 0.9463, 0.7431], ["B", 0.2392, 0.6752, 0.7368], ["O", 0.8306, 0.6283, 0.9624], ["O", 0.0727, 0.3917, 0.661], ["Hf", 0.3528, 0.0176, 0.9322], ["O", 0.8166, 0.9056, 0.7547], ["O", 0.2196, 0.0673, 0.9153], ["B", 0.6999, 0.9088, 0.7625], ["B", 0.327, 0.9318, 0.6293], ["O", 0.3938, 0.8966, 0.8432], ["O", 0.7644, 0.5013, 0.8393], ["B", 0.9505, 0.3329, 0.6759], ["B", 0.3734, 0.9823, 0.8265], ["O", 0.5371, 0.3357, 0.8218], ["Hf", 0.358, 0.1864, 0.7981], ["O", 0.8317, 0.676, 0.873], ["O", 0.3364, 0.6719, 0.617], ["O", 0.2038, 0.815, 0.96], ["Hf", 0.6812, 0.1683, 0.9399], ["O", 0.2221, 0.3043, 0.9625], ["O", 0.3688, 0.2654, 0.8724], ["O", 0.8694, 0.8705, 0.6503], ["O", 0.8335, 0.5765, 0.6664], ["O", 0.5448, 0.9697, 0.7003], ["B", 0.4553, 0.7068, 0.6303], ["B", 0.5168, 0.8598, 0.9075], ["Hf", 0.8948, 0.4554, 0.7313], ["O", 0.3596, 0.3956, 0.9222], ["O", 0.5571, 0.6221, 0.8295], ["O", 0.9152, 0.6149, 0.7122], ["O", 0.3543, 0.7376, 0.7528], ["O", 0.9727, 0.6441, 0.9055], ["Hf", 0.424, 0.4307, 0.8437], ["B", 0.3884, 0.8928, 0.8721], ["O", 0.0774, 0.719, 0.676], ["Hf", 0.2157, 0.2249, 0.644], ["O", 0.6876, 0.5176, 0.9251]]}, "definitions": "The barrier for holes is the channel's valence edge less the insulator's, and that for electrons is the insulator's conduction edge less the channel's. By our own rule, the glass's valence edge passes over one filled level for every 20 anions, which in oxides usually puts it 0.2 to 0.7 eV under the highest, and with nitrogen can put it further. Its conduction edge passes over up to as many empty levels that are spread over fewer than ten atoms.", "notes_on_the_results": {"known_limit": "Against 12 measured cases on GaN and SiC, ten of this method's conduction edges were within about 0.8 eV, as often high as low. MgO's was about 3 eV too low, and that of an oxide of Al and Ti 1.5 eV too high. So a change in the barrier for electrons between insulators was no better than predicting none. "}, "run_times": ["r²SCAN and HSE06 on the channel's crystal (4 atoms): 11 s on 16 vCPUs (Intel Xeon).", "melt, quench and vibrations of the glass with PET-MAD, 6 runs (114 atoms): 2,106 to 2,471 s each on 4 vCPUs (AMD EPYC).", "r²SCAN relaxation of the glass in the DFT code, 6 runs (114 atoms): 298 to 547 s each on 16 vCPUs (AMD EPYC).", "levels of the glass in the DFT code, once with HSE06 and twice with dielectric-dependent PBE0, 6 runs (114 atoms): 301 to 802 s each on 16 vCPUs (AMD EPYC, Intel Xeon).", "melt and quench of the insulator on the channel with PET-MAD, 10 runs (299 atoms): 786 to 2,031 s each on 16 vCPUs (AMD EPYC, Intel Xeon).", "r²SCAN relaxation of the stack in the DFT code, 10 runs (389 atoms): 421 to 1,405 s each on 16 vCPUs (AMD EPYC, Intel Xeon)."]}